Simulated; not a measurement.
{"series": "Cu(CH3CH(CH2)CH3)* → Cu(CH3C(CH2)CH3)* + H* (CH3CH(CH2)CH3 is isobutyl, C4H9), on the clean faces of conductors", "what_changes": "the face", "about": "These values are gathered from the members' own records, and the series may have further members that aren't given here. A pair of members is compared in the methods that have both. The methods disagree on it if two put it in opposite orders, each by more than any stated margin, and it's otherwise too close to tell if one is within that margin. Signs are counted likewise. A percentage is null where the mean size is within the margin. Agreement between methods doesn't show that they're right.", "quantities": [{"quantity": "the reaction's energy, in eV", "methods_and_checks": ["Plane-wave PAW DFT. rev-vdW-DF2 made the structures and vibrations, from starts that learned potentials proposed, and r²SCAN+rVV10, optB88-vdW and RPBE are single points on those structures. optB88-vdW is close kin to rev-vdW-DF2, so their agreement shows little, and RPBE has no dispersion, so it binds large fragments too weakly. A star marks what is adsorbed. Each fragment is alone in its cell on a clean face, where a film that grows is crowded and rough. Energies are electronic, with no zero-point energy unless they say so. Against 9 binding energies of H, O and small molecules on Ru, Rh and Ir, derived from measurements, the mean absolute error was 0.33 eV (29% of the mean size) in rev-vdW-DF2, 0.49 (43%) in r²SCAN+rVV10, 0.33 (29%) in optB88-vdW and 0.29 (25%) in RPBE. In rev-vdW-DF2, all of them were too strong. RPBE's error is mostly that of NH₃ and two alkanes, which it binds too weakly or not at all. In rev-vdW-DF2, 7 differences between them of over 0.2 eV (0.61 on average) were 25% off, and 100% had the right sign. So rev-vdW-DF2 missed our pass mark (0.2 eV and 25%, with differences under 50% off and 85% right in sign). Trends between faces are barely tested. No measured case had a halogen, a precursor or a large ligand, or was on Mo or a compound. In all 26 whole reactions that were checked against tabulated enthalpies (of metal halides, carbonyls and RuO₄), all four methods put the way from the gaseous precursor to the film too far uphill, by a mean 1.6 to 1.9 eV a molecule (47% to 57% of the mean size). Their spread doesn't show this error, and how it's shared among the steps is unknown."], "members": [{"member": "η₂-CuAl(001)", "rev-vdW-DF2": 0.38, "r²SCAN+rVV10": 0.49, "optB88-vdW": 0.31, "RPBE": 0.37}, {"member": "θ-CuAl₂(001)", "rev-vdW-DF2": 0.16, "r²SCAN+rVV10": 0.14, "optB88-vdW": 0.13, "RPBE": 0.27}, {"member": "θ-CuAl₂(101)", "rev-vdW-DF2": 0.13, "r²SCAN+rVV10": 0.11, "optB88-vdW": 0.13, "RPBE": 0.06}], "agreement": {"margin": 0.05, "all methods but RPBE": {"on_each_member's_sign": {"agree": 3, "disagree": 0}, "on_each_pair's_order": {"agree": 2, "disagree": 0, "too_close_to_tell": 1}}, "all methods": {"on_each_member's_sign": {"agree": 3, "disagree": 0}, "on_each_pair's_order": {"agree": 2, "disagree": 0, "too_close_to_tell": 1}}, "r²SCAN+rVV10 against rev-vdW-DF2": {"on_each_member's_sign": {"agree": 3, "disagree": 0}, "on_each_pair's_order": {"agree": 2, "disagree": 0, "too_close_to_tell": 1}, "mean_difference": 0.0233, "mean_absolute_difference_as_percent_of_the_mean_size": 22.4, "mean_absolute_difference_in_changes_between_members_as_percent_of_their_mean_size": 52.0}, "optB88-vdW against rev-vdW-DF2": {"on_each_member's_sign": {"agree": 3, "disagree": 0}, "on_each_pair's_order": {"agree": 2, "disagree": 0, "too_close_to_tell": 1}, "mean_difference": -0.0333, "mean_absolute_difference_as_percent_of_the_mean_size": 14.9, "mean_absolute_difference_in_changes_between_members_as_percent_of_their_mean_size": 28.0}, "RPBE against rev-vdW-DF2": {"on_each_member's_sign": {"agree": 3, "disagree": 0}, "on_each_pair's_order": {"agree": 2, "disagree": 0, "too_close_to_tell": 1}, "mean_difference": 0.01, "mean_absolute_difference_as_percent_of_the_mean_size": 28.4, "mean_absolute_difference_in_changes_between_members_as_percent_of_their_mean_size": 72.0}}}, {"quantity": "the barrier, as the rise from the reactants to the highest of them, the top and the products, in eV", "methods_and_checks": ["Plane-wave PAW DFT. rev-vdW-DF2 made the structures and vibrations, from starts that learned potentials proposed, and r²SCAN+rVV10, optB88-vdW and RPBE are single points on those structures. optB88-vdW is close kin to rev-vdW-DF2, so their agreement shows little, and RPBE has no dispersion, so it binds large fragments too weakly. A star marks what is adsorbed. Each fragment is alone in its cell on a clean face, where a film that grows is crowded and rough. Energies are electronic, with no zero-point energy unless they say so. Against 15 barriers of small molecules on Ru, Rh, Ir and NiAl, derived from measurements (three are those of functionals that match molecular beams, one of them RPBE), the mean absolute error was 0.41 eV (46% of the mean size) in rev-vdW-DF2, 0.50 (55%) in r²SCAN+rVV10, 0.35 (39%) in optB88-vdW and 0.16 (18%) in RPBE. On average rev-vdW-DF2 put the 7 from the gas 0.56 eV (77%) too low, the 5 splittings on the surface 0.29 eV (31%) too low and the 3 recombinations 0.28 eV (22%) too high. In rev-vdW-DF2, 29 differences between them of over 0.2 eV (0.87 on average) were 58% off, and 86% had the right sign. So rev-vdW-DF2 missed our pass mark (0.2 eV and 25%, with differences under 50% off and 85% right in sign). RPBE met it. Trends between faces are barely tested. No measured case had a halogen, a precursor or a large ligand, or was on Mo or a silicide. In all 26 whole reactions that were checked against tabulated enthalpies (of metal halides, carbonyls and RuO₄), all four methods put the way from the gaseous precursor to the film too far uphill, by a mean 1.6 to 1.9 eV a molecule (47% to 57% of the mean size). Their spread doesn't show this error, and how it's shared among the steps is unknown."], "members": [{"member": "η₂-CuAl(001)", "rev-vdW-DF2": 0.81, "r²SCAN+rVV10": 0.75, "optB88-vdW": 0.86, "RPBE": 0.82}, {"member": "θ-CuAl₂(001)", "rev-vdW-DF2": 0.71, "r²SCAN+rVV10": 0.6, "optB88-vdW": 0.77, "RPBE": 0.86}, {"member": "θ-CuAl₂(101)", "rev-vdW-DF2": 0.82, "r²SCAN+rVV10": 0.89, "optB88-vdW": 0.86, "RPBE": 0.89}], "agreement": {"margin": 0.05, "all methods but RPBE": {"on_each_member's_sign": {"agree": 3, "disagree": 0}, "on_each_pair's_order": {"agree": 2, "disagree": 0, "too_close_to_tell": 1}}, "all methods": {"on_each_member's_sign": {"agree": 3, "disagree": 0}, "on_each_pair's_order": {"agree": 0, "disagree": 0, "too_close_to_tell": 3}}, "r²SCAN+rVV10 against rev-vdW-DF2": {"on_each_member's_sign": {"agree": 3, "disagree": 0}, "on_each_pair's_order": {"agree": 2, "disagree": 0, "too_close_to_tell": 1}, "mean_difference": -0.0333, "mean_absolute_difference_as_percent_of_the_mean_size": 10.3, "mean_absolute_difference_in_changes_between_members_as_percent_of_their_mean_size": 163.6}, "optB88-vdW against rev-vdW-DF2": {"on_each_member's_sign": {"agree": 3, "disagree": 0}, "on_each_pair's_order": {"agree": 2, "disagree": 0, "too_close_to_tell": 1}, "mean_difference": 0.05, "mean_absolute_difference_as_percent_of_the_mean_size": 6.4, "mean_absolute_difference_in_changes_between_members_as_percent_of_their_mean_size": 18.2}, "RPBE against rev-vdW-DF2": {"on_each_member's_sign": {"agree": 3, "disagree": 0}, "on_each_pair's_order": {"agree": 0, "disagree": 0, "too_close_to_tell": 3}, "mean_difference": 0.0767, "mean_absolute_difference_as_percent_of_the_mean_size": 9.8, "mean_absolute_difference_in_changes_between_members_as_percent_of_their_mean_size": 127.3}}}]}